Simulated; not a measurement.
{"formula": "La2ZnIn3", "space_group": "Cm", "property": "electric field gradients and quadrupole couplings", "method": {"name": "r²SCAN", "program": "dft", "known_error": "In our tests on 74 crystals, none a known magnet or with a U, 83 quadrupole couplings lay typically 10% from the measured ones, but small ones can be far off, and in four salts with nearly degenerate d orbitals Fe's Mössbauer splittings were mostly 1.6 to 3 times too large."}, "notes": ["The gradients are for atoms at rest. Vzz is the tensor's principal value of largest size. A coupling is the size of eQVzz/h, for the isotope's tabulated quadrupole moment Q (Stone, IAEA, INDC(NDS)-0833, 2021). A site's number counts its element's sites in the structure's order.", "Spin–orbit coupling is left out, which can move the gradients at and beside In. In our tests it moved some heavy elements' by next to nothing, and Bi's in Bi₂Se₃ by over half.", "The gradients are those of the magnetic state, whose order, uneven filling of the orbitals or slight distortion can give a site a gradient or an asymmetry that the structure's symmetry forbids. Where it makes a site's atoms differ, the largest is given. An NQR line leaves out the hyperfine field of that order, which would split it.", "The remaining notes are on the crystal's structure and ground state.", "r²SCAN can give a metal moments that are too large, or that the real one lacks, and can choose the wrong order."], "caution": "Some of these results are doubtful; see the notes after them.", "values": {"sites": {"La1": {"Vzz_1e21_V_per_m2": -2.39, "asymmetry": 0.38, "isotope": "139La", "quadrupole_coupling_size_MHz": 11.9, "highest_NQR_line_MHz": 2.51}, "La2": {"Vzz_1e21_V_per_m2": 3.91, "asymmetry": 0.3, "isotope": "139La", "quadrupole_coupling_size_MHz": 19.5, "highest_NQR_line_MHz": 4.13}, "Zn": {"Vzz_1e21_V_per_m2": 2.05, "asymmetry": 0.02, "isotope": "67Zn", "quadrupole_coupling_size_MHz": 6.04, "highest_NQR_line_MHz": 1.81}, "In1": {"Vzz_1e21_V_per_m2": -3.2, "asymmetry": 0.48, "Vzz_axis": "at 66° to its shortest bond (to In)", "isotope": "115In", "quadrupole_coupling_size_MHz": 59.8, "highest_NQR_line_MHz": 9.77}, "In2": {"Vzz_1e21_V_per_m2": 4.64, "asymmetry": 0.86, "Vzz_axis": "at 62° to its shortest bond (to Zn)", "isotope": "115In", "quadrupole_coupling_size_MHz": 86.6, "highest_NQR_line_MHz": 13.5}, "In3": {"Vzz_1e21_V_per_m2": 8.69, "asymmetry": 0.56, "Vzz_axis": "at 78° to its shortest bond (to Zn)", "isotope": "115In", "quadrupole_coupling_size_MHz": 162, "highest_NQR_line_MHz": 26.3}}}, "structure": {"cell": {"a": 11.519, "b": 4.872, "c": 7.902, "beta": 133.3}, "sites": [["La", "2a", 0, 0, 0], ["La", "2a", 0.0668, 0, 0.5656], ["Zn", "2a", 0.3638, 0, 0.5521], ["In", "2a", 0.3708, 0, 0.1722], ["In", "2a", 0.6818, 0, 0.9658], ["In", "2a", 0.707, 0, 0.4096]], "relaxed_in": "r²SCAN", "starting_structure": "a guess, made by putting other elements into another crystal's structure, and relaxing or resizing it with learned potentials"}, "ground_state": {"method": "r²SCAN", "program": "dft", "energy_above_hull_meV_per_atom": 13, "magnetic_order": "ferromagnetic"}, "notes_on_the_results": {"notes": ["By Löwdin's projections, In1's p orbital along the axis of Vzz holds 0.85 electrons, and the two across it 0.74 each on average; In2's p orbital along the axis of Vzz holds 0.76 electrons, and the two across it 0.81 each on average; In3's p orbital along the axis of Vzz holds 0.71 electrons, and the two across it 0.91 each on average. These counts move charge from anions to cations, so they compare only between sites with like neighbours, and to about 0.03 electron. In our tests such counts followed large changes of a gradient, but not always those of about 10%.", "At La1, La2 and Zn, a coarser mesh of k-points may change the gradient by up to a quarter, or by 0.04 × 10²¹ V/m² where it is small.", "Where the asymmetry is near 1, Vzz's sign and axis say little."]}, "run_times": {"this_property": ["r²SCAN single point with electric field gradients, 2 runs (6 atoms, spin-polarised): 1.9 min (1,215 k-points) and 3.8 min (2,592 k-points) on 16 vCPUs (AMD EPYC).", "r²SCAN single point (6 atoms, 576 k-points, spin-polarised): 78 s on 16 vCPUs (AMD EPYC).", "Together these used 1.9 vCPU-hours."]}}